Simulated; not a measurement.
{"formula": "NaAgMgF4", "space_group": "Imma", "property": "relaxed structure and formation energy", "method": {"name": "r²SCAN", "program": "dft", "known_error": "On oxides and halides in our tests, it missed measured formation enthalpies by 0.07 eV per atom and volumes by 1% on average. Its competing phases and elements may have used any of our builds. Put on one zero, their energies agreed within 0.13 meV per atom in nine of ten, but about one magnetic run in fifty ended in another state."}, "notes": ["A learned potential took the relaxation's first steps, and DFT finished it. No distortion of lower symmetry was looked for, except any that an order of spins or orbitals brings, so the crystal may be unstable against one.", "The hull is built from a list of measured and predicted phases of these elements, in the same method. Most of those were relaxed by a learned potential and then loosely by DFT, which in a few left the potential's cell as it was.", "In our tests the cohesive energies of 22 transition metals missed by 0.4 eV per atom on average, and a compound carries its elements' errors in proportion.", "A label such as F1 counts that element's sites, in the structure's order.", "The formation energy is relative to bcc Na, fcc Ag, hcp Mg and F₂ molecules.", "Our list of phases has no other structure of this formula, so none was compared.", "r²SCAN puts Cu's and Ag's filled d levels too high, so such a compound's gap is typically 1 to 2 eV too narrow, and can close."], "structure": {"cell": {"a": 6.159, "b": 6.611, "c": 9.471}, "sites": [["Na", "4a", 0, 0, 0], ["Ag", "4e", 0, 0.25, 0.6302], ["Mg", "4c", 0.25, 0.25, 0.25], ["F", "8h", 0, 0.0514, 0.2433], ["F", "8i", 0.2381, 0.25, 0.0439]], "relaxed_in": "r²SCAN", "before_relaxation": {"source": "a calculated one from the Alexandria database", "space_group": "Imma", "cell": {"a": 6.302, "b": 6.702, "c": 9.671}, "sites": [["Na", "4a", 0, 0, 0], ["Ag", "4e", 0, 0.25, 0.6239], ["Mg", "4c", 0.25, 0.25, 0.25], ["F", "8h", 0, 0.0517, 0.2443], ["F", "8i", 0.2364, 0.25, 0.0451]]}}, "values": {"formation_energy_eV_per_atom": -2.777, "energy_above_hull_meV_per_atom": 63, "cohesive_energy_eV_per_atom": 4.09, "band_gap_eV": 2.66, "gap_is_direct": true, "least_direct_gap_eV": 2.66, "density_g_per_cm3": 3.98, "volume_Å3_per_atom": 13.77, "magnetic_order": "none", "dimensions_of_bonding": 3, "is_polar": false, "nearest_neighbours_Å": {"Mg–F": 1.95, "Na–F": 2.25, "Ag–F": 2.31}, "neighbours": {"Na": "6 F (4 at 2.25 and 2 at 2.33 Å)", "Ag": "4 F (2 at 2.31 and 2 at 2.32 Å) [AgF₄, with angles of 89, 112 and 118°]", "Mg": "6 F (2 at 1.95 and 4 at 2.02 Å) [MgF₆ octahedron, angles 81 to 99°]", "F1": "2 Mg at 2.02 Å (99° apart), 1 Ag at 2.32 Å and 1 Na at 2.33 Å", "F2": "1 Mg at 1.95 Å, 2 Na at 2.25 Å and 1 Ag at 2.31 Å"}, "shortest_distances_of_other_pairs_Å": {"Mg–Mg": 3.08, "Na–Mg": 3.27, "Na–Na": 3.31, "Na–Ag": 3.71, "Ag–Mg": 3.82, "Ag–Ag": 3.82}, "lowest_mixture_of_other_formulas": [{"formula": "NaMgF3", "space_group": "Pnma", "share_of_atoms": 0.714, "formation_energy_eV_per_atom": -3.513, "structure_is_from": "the Materials Project"}, {"formula": "AgF", "space_group": "P6_3/mmc", "share_of_atoms": 0.286, "formation_energy_eV_per_atom": -1.159, "structure_is_from": "our own calculations"}], "energy_above_that_mixture_meV_per_atom": 63}, "notes_on_the_results": {"notes": ["Through its 6 F, Na shares edges with 2 Na and 4 Mg, and corners with 6 Ag. Through its 4 F, Ag shares corners with 6 Na and 6 Mg. Through its 6 F, Mg shares edges with 4 Na and 2 Mg, and corners with 6 Ag.", "The AgF in the mixture lies 20 meV per atom below a measured form, which is in space group Fm-3m (COD 9008598).", "No moments survive from a start with parallel spins.", "The band gap is direct, at Γ."]}, "run_times": {"relaxation_and_ground_state": ["The learned potential PET-MAD, first guess at the structure, which DFT may not use (14 atoms): 14 s on 4 vCPUs (AMD EPYC).", "r²SCAN single point, 2 runs (14 atoms): 6 s (48 k-points, spin-polarised) and 6 s (192 k-points) on 4 vCPUs (AMD EPYC).", "r²SCAN relaxation (14 atoms, 48 k-points, 8 steps): 8 s on 4 vCPUs (AMD EPYC).", "r²SCAN single point with band energies, 2 runs (14 atoms, 48 k-points): 4 s (bands at 4 k-points) and 8 s (bands at 76 k-points) on 4 vCPUs (AMD EPYC).", "Together these used 3.1 vCPU-minutes."]}}